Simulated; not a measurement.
{"formula": "LaNiO3", "space_group": "Pnma", "property": "surface energy and work function", "of": {"face": "(1 0 0)", "termination": "O, with LaNiO at 1.27 Å beneath it as cut"}, "method": {"name": "r²SCAN on a slab", "program": "dft", "known_error": "In our r²SCAN tests on four faces of Fe and Ni, work functions were 0.25 to 1.0 eV too low, and Fe's mean surface energy matched measurement; other magnets' are untested."}, "notes": ["The slab was started in the crystal's magnetic order, and no other was tried at the face.", "The surface stress is rough: in our test on one face of a metal, it went from 0.8 to 1.9 N/m with the mesh and the thickness.", "The moments are sizes, for each element's outermost atoms, however deep those lie. Each is within a sphere whose radius is about 0.4 of its atom's shortest bond, so a change in that bond at the face changes the value by that alone.", "The cut parts a slightly buckled plane of atoms, and a face that ends in the whole plane can have very different values.", "The cut breaks 28.7 La–O (2.58 to 3.01 Å) and 9.6 Ni–O (1.94 Å) bonds per nm², for the two new faces together.", "The slab's atoms weren't shaken in DFT, so any distortion that orders the orbitals at the face may have been missed. In our tests with a U on six faces whose ions have a choice of orbitals, shaking lowered two surface energies, by 12 and 23%.", "The slab is bare and stoichiometric. A learned potential (PET-OMat) chose its cut and starting positions, from which r²SCAN relaxed it. A reconstruction may have been missed, and no other thickness was tried.", "The remaining notes are on the crystal's structure and ground state.", "Without a U, r²SCAN can turn an insulating oxide or halide with moments into a metal.", "r²SCAN can give a metal moments that are too large, or that the real one lacks, and can choose the wrong order."], "caution": "Some of these results are doubtful; see the notes after them.", "values": {"surface_energy_J_per_m2": 1.38, "work_function_eV": 5.6, "tensile_surface_stress_averaged_over_directions_N_per_m": 0.8, "outer_atoms_move_out_from_slab_middle_A": {"O": -0.27}, "moment_within_spheres_of_topmost_atoms_μB": {"Ni": 0.84}, "their_moment_within_spheres_in_the_crystal_μB": {"Ni": 0.98}}, "structure": {"cell": {"a": 5.393, "b": 7.643, "c": 5.472}, "sites": [["La", "4c", 0.0124, 0.25, 0.4969], ["Ni", "4a", 0, 0, 0], ["O", "4c", 0.4975, 0.25, 0.5606], ["O", "8d", 0.2353, 0.5328, 0.7356]], "relaxed_in": "r²SCAN", "starting_structure": "a calculated one from the Alexandria database", "slab": {"atoms": 40, "thickness_A": 10.8, "surface_cell": {"a": 5.47, "b": 7.64, "gamma": 90.0}}}, "ground_state": {"method": "r²SCAN", "program": "dft", "energy_above_hull_meV_per_atom": 0, "magnetic_order": "ferromagnetic"}, "notes_on_the_results": {"notes": ["In r²SCAN+U (U = 2.4 eV on Ni) the crystal is a metal. Here it's relaxed and cut without the U, which our slabs keep only for closed shells, or for magnets with a clear gap. The slab's d or f electrons may still have settled in other orbitals than the crystal's, which isn't checked directly."]}, "run_times": {"this_property": ["The learned potential PET-OMat, first guess at the structure, which DFT may not use (20 atoms): 13 s on 4 vCPUs (AMD EPYC).", "The learned potential PET-OMat, screening and relaxations of candidate slabs, 5 runs: from 81 s (at most 96 atoms, 1 face) to 4.9 min (at most 96 atoms, 11 faces) on 16 vCPUs (AMD EPYC), summing to 12 min.", "r²SCAN relaxation in a fixed cell, 4 runs (spin-polarised, cell with vacuum): from 1.9 min (40 atoms, 35 k-points, 6 steps) to 9.6 min (80 atoms, 28 k-points, 7 steps) on 16 vCPUs (Intel Xeon), summing to 17 min.", "r²SCAN single point, 8 runs (spin-polarised): from 71 s (20 atoms, 1,040 k-points) to 15 min (80 atoms, 55 k-points, cell with vacuum) on 16 vCPUs, summing to 33 min.", "Together these used 17 vCPU-hours.", "These runs were for 4 cuts of its faces together."]}}